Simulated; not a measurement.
{"formula": "Ca2Ta2O6F", "space_group": "Fd-3m", "property": "surface energy and work function", "of": {"face": "(3 3 1)", "terminations": ["half a plane of O, with O at 0.20 Å beneath it as cut", "half a plane of O, with O at 0.39 Å beneath it as cut"]}, "method": {"name": "r²SCAN on a slab", "program": "dft", "known_error": "In our r²SCAN tests on four faces of Fe and Ni, work functions were 0.25 to 1.0 eV too low, and Fe's mean surface energy matched measurement; other magnets' are untested."}, "notes": ["The slab was started in the crystal's magnetic order, and no other was tried at the face.", "The surface stress is rough: in our test on one face of a metal, it went from 0.8 to 1.9 N/m with the mesh and the thickness.", "The cut leaves half of one plane on each side, and a face that ends in a whole plane can have very different values.", "The cut breaks 9.5 Ca–O (2.51 Å), 7.7 Ta–O (2.02 Å) and 2.6 Ca–F (2.24 Å) bonds per nm², for the two new faces together.", "The slab's two sides differ, so its energy and stress are their means, and any pair of numbers is in the order of the terminations.", "The slab is bare and stoichiometric. A learned potential (PET-OMat) chose its cut and starting positions, from which r²SCAN relaxed it, with its middle held. A reconstruction may have been missed, and no other thickness was tried.", "The values leave out spin–orbit coupling.", "The remaining notes are on the crystal's structure and ground state.", "Without a U, r²SCAN can turn an insulating oxide or halide with moments into a metal.", "r²SCAN can give a metal moments that are too large, or that the real one lacks, and can choose the wrong order."], "caution": "Some of these results are doubtful; see the notes after them.", "structure": {"origin_choice": 2, "cell": {"a": 10.333}, "sites": [["Ca", "16c", 0, 0, 0], ["Ta", "16d", 0.5, 0.5, 0.5], ["O", "48f", 0.4166, 0.125, 0.125], ["F", "8a", 0.125, 0.125, 0.125]], "relaxed_in": "r²SCAN", "starting_structure": "a measured one from the Crystallography Open Database", "slab": {"atoms": 110, "thickness_A": 11.9, "surface_cell": {"a": 7.31, "b": 16.34, "gamma": 77.1}}}, "values": {"mean_surface_energy_J_per_m2": null, "work_function_eV": null, "mean_tensile_surface_stress_averaged_over_directions_N_per_m": 1.2, "outer_atoms_move_out_from_slab_middle_A": [{"O": -0.39}, {"O": -0.36}]}, "ground_state": {"method": "r²SCAN", "program": "dft", "energy_above_hull_meV_per_atom": 77, "magnetic_order": "ferromagnetic"}, "notes_on_the_results": {"notes": ["Relaxed in a learned potential, the crystal would itself distort in this face's cell. That may have lowered the surface energy by up to 0.24 J/m², so it isn't given as a value. The slab's free planes may have distorted too, so its other values are less sure.", "The crystal has next to no gap, but the slab has one of 0.22 eV, and its Fermi level is taken at the middle of that. So its levels are unreliable, and aren't given as values.", "Relaxing moves O atoms by up to 1.1 Å, so the values are of a face that has rearranged, and may no longer end as it was cut.", "Another cut of this face, which the learned potential puts about as low or lower, wasn't calculated to the end or failed a check.", "The remaining notes are on the crystal's structure and ground state.", "The Ta ions lie on a symmetry axis and, by a rough count from the net moment, may have their d level partly filled, and no run started from a Jahn–Teller distortion that alternates from ion to ion. So r²SCAN could have missed a gap that needs such a distortion, or an order of the orbitals or charges."]}, "run_times": {"this_property": ["The learned potential PET-OMat, first guess at the structure, which DFT may not use (22 atoms): 14 s on 4 vCPUs (AMD EPYC).", "The learned potential PET-OMat, screening and relaxations of candidate slabs, 4 runs: from 1.7 min (at most 96 atoms, 1 face) to 7.6 min (at most 173 atoms, 4 faces) on 16 vCPUs, summing to 16 min.", "r²SCAN relaxation in a fixed cell, 4 runs (spin-polarised, cell with vacuum): from 87 s (44 atoms, 25 k-points, 10 steps) to 21 min (110 atoms, 15 k-points, 10 steps) on 16 vCPUs (AMD EPYC), summing to 46 min.", "r²SCAN single point, 7 runs (spin-polarised): from 49 s (44 atoms, 64 k-points, cell with vacuum) to 14 min (110 atoms, 32 k-points, cell with vacuum) on 16 vCPUs (AMD EPYC), summing to 37 min.", "r²SCAN single point with band energies, 2 runs (110 atoms, 32 k-points, spin-polarised, cell with vacuum): 18 min (bands at 15 k-points) and 18 min (bands at 17 k-points) on 16 vCPUs (AMD EPYC).", "Together these used 36 vCPU-hours.", "These runs were for 4 cuts of its faces together."]}}